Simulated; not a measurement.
{"material": "amorphous Si₈₀Zn₂₀ oxide", "family": "silicate glasses and oxynitrides", "design": {"base": "Si", "second": "Zn", "second_percent": 20, "third": null, "third_percent": 0, "fourth": null, "fourth_percent": 0, "nitrogen": 0}, "nominal_atomic_percent": {"O": 64.29, "Si": 28.57, "Zn": 7.14}, "method": "One cell of this glass, which learned potentials quenched from the melt and DFT then relaxed. One cell's values scatter about the glass's. Springs kept the hot anions from pairing. So fast a quench leaves more disorder than a real glass has, and the composition may really crystallise or unmix. VASP then calculated the cells in r²SCAN+rVV10 at one k-point, without spin. A cell counts as relaxed if no force is over 0.15 eV/Å. A learned potential proposes how the ions follow a strain or a field, and directions in which it slides are pinned. That can leave one cell's modulus a fifth too high. The moduli are Voigt's averages, an upper bound. Neighbours are counted within 1.32 times the cation's usual distance to its three nearest anions, and their means are over the cations. The mean bond length averages each kind of bond's median. The formation energy is from the elements' crystals and molecules, whose runs had their own cutoff and k-meshes, with no correction. The electrons' responses are plain r²SCAN's. The spectrum is of independent electrons on a finer mesh, with the empty bands raised by HSE06's shift. Tauc's line is fitted where α is 30,000 to 200,000 per cm, and no gap is given where it ends well below the cells' lowest transitions. The index is at 633 nm, from ε∞ in a finite field, with that spectrum's dispersion.", "check_against_measurements": {"summary": "Against measurements on dense films and bulk glasses of oxides and oxynitrides, this method's mean error, and its root-mean-square error in a change, were: density 1% low and 5% (45 cases); Young's modulus 18% low and 21% (29 cases); index 1% high and 3% (34 cases); dielectric constant κ 3% low and 37% (76 cases); Tauc gap 13% low and 23% (31 cases, and 1 with no value). Over amorphous materials of all sorts, they were 1% high and 2% for 50 bond lengths, and 1% high and 13% for 53 coordination numbers. No formation energy or thermal conductivity was compared.", "properties": {"density": {"bar": "met", "least_change_taken_as_resolved": "12%"}, "Young's modulus": {"bar": "missed, with an error in a change of 21% (23% among films), against a bar of 11% and 64% for predicting no change", "least_change_taken_as_resolved": "26%"}, "refractive index": {"bar": "missed, with an error in a change of 4.1% among films, against a bar of 3.5% and 19% for predicting no change", "least_change_taken_as_resolved": "7%"}, "dielectric constant κ": {"bar": "missed, with an error in a change of 37% (45% among films), against a bar of 15% and 90% for predicting no change", "least_change_taken_as_resolved": "57%"}, "Tauc gap": {"bar": "missed, with an error in a change of 23%, against a bar of 9% and 39% for predicting no change", "least_change_taken_as_resolved": "26%"}, "mean bond length": {"bar": "missed, with an error in a change of 2.7% among films, against a bar of 2% and 22% for predicting no change", "least_change_taken_as_resolved": "4%"}, "mean coordination number": {"bar": "missed, with an error in a change of 13% (15% among films), against a bar of 10% and 69% for predicting no change", "least_change_taken_as_resolved": "17%"}}}, "atoms_in_the_cell": {"O": 65, "Si": 29, "Zn": 7}, "density_g_per_cm3": 2.591, "youngs_modulus_gpa": 63.685, "mean_coordination": 3.917, "mean_bond_length_angstrom": 1.685, "formation_energy_ev_per_atom": -2.738, "static_dielectric_constant": 4.704, "refractive_index": 1.513, "tauc_gap_ev": 5.461, "bulk_modulus_gpa": 37.302, "shear_modulus_gpa": 26.198, "electronic_dielectric_constant": 2.26, "hse06_gap_between_levels_at_gamma_ev": 5.434, "failures": [], "structure_from_the_learned_potential": {"cubic_cell_side_angstrom": 11.481, "positions_angstrom": {"O": [[3.047, 10.373, 1.214], [0.529, 4.197, 8.015], [10.949, 7.852, 5.098], [5.497, 5.103, 0.47], [2.087, 6.076, 1.867], [6.607, 2.74, 8.166], [10.423, 8.543, 10.475], [1.105, 6.311, 6.555], [3.716, 6.964, 8.463], [1.65, 8.806, 6.185], [4.022, 9.747, 7.358], [7.684, 5.158, 2.083], [2.398, 1.683, 11.395], [3.834, 2.661, 8.166], [5.394, 9.29, 0.25], [7.473, 10.577, 2.523], [4.024, 3.407, 1.661], [6.982, 1.907, 5.693], [11.133, 1.71, 8.305], [5.851, 7.236, 10.046], [1.867, 6.929, 4.248], [5.149, 3.79, 6.306], [8.886, 9.011, 4.022], [5.085, 0.85, 1.181], [0.844, 6.931, 11.201], [0.478, 3.176, 10.353], [6.245, 7.001, 7.484], [5.996, 9.757, 9.242], [2.234, 0.588, 6.982], [4.517, 1.282, 5.966], [10.118, 4.321, 2.145], [4.4, 0.403, 8.625], [0.908, 11.274, 2.412], [8.412, 6.111, 8.626], [3.171, 7.911, 0.297], [2.791, 1.91, 3.301], [5.03, 2.769, 10.838], [11.191, 2.088, 3.208], [0.678, 4.601, 3.647], [7.639, 5.097, 6.348], [3.238, 4.626, 3.801], [2.652, 9.907, 3.819], [7.75, 4.705, 10.832], [9.443, 10.954, 10.803], [9.694, 3.833, 9.267], [8.547, 7.522, 6.192], [6.875, 0.703, 10.931], [8.916, 4.015, 4.375], [5.211, 2.858, 3.891], [0.386, 0.266, 5.026], [11.254, 6.668, 8.709], [3.515, 9.973, 10.076], [1.219, 8.62, 1.843], [10.219, 5.242, 6.489], [2.862, 4.246, 11.023], [7.846, 8.816, 10.952], [5.251, 4.91, 8.817], [9.02, 2.897, 6.78], [9.926, 5.983, 10.801], [9.219, 6.456, 3.734], [1.018, 3.424, 1.364], [8.134, 0.624, 7.841], [6.925, 2.91, 1.057], [9.928, 11.264, 3.237], [9.56, 9.311, 1.428]], "Si": [[1.779, 7.371, 0.952], [11.48, 5.612, 7.476], [11.476, 3.55, 2.605], [11.161, 3.155, 8.948], [5.219, 6.554, 8.682], [11.005, 7.063, 10.279], [8.941, 10.054, 2.767], [5.508, 2.466, 5.404], [7.746, 6.49, 7.168], [8.972, 5.005, 3.076], [5.248, 3.593, 7.908], [9.354, 9.463, 11.299], [3.667, 1.193, 7.315], [4.507, 10.227, 8.768], [6.057, 1.79, 0.278], [11.343, 0.49, 3.49], [9.371, 7.696, 4.775], [6.347, 8.71, 10.45], [8.992, 4.287, 5.97], [8.93, 5.145, 9.843], [1.973, 5.558, 3.41], [7.016, 4.511, 0.766], [1.655, 3.149, 11.409], [1.911, 9.981, 2.437], [7.711, 1.977, 7.166], [4.317, 4.033, 0.231], [3.751, 3.181, 3.239], [0.986, 7.521, 5.471], [3.742, 9.391, 0.092]], "Zn": [[0.257, 1.088, 6.717], [2.988, 8.162, 7.327], [3.171, 0.995, 1.67], [2.106, 10.647, 5.47], [3.654, 1.6, 9.994], [8.319, 0.314, 9.629], [6.432, 10.871, 1.095]]}}, "structure_relaxed_by_dft": {"cubic_cell_side_angstrom": 11.4, "positions_angstrom": {"O": [[3.006, 10.292, 1.171], [0.515, 4.096, 7.929], [10.904, 7.79, 5.072], [5.402, 5.121, 0.482], [2.136, 6.006, 1.877], [6.575, 2.693, 8.077], [10.404, 8.482, 10.416], [1.145, 6.253, 6.529], [3.653, 6.924, 8.465], [1.646, 8.779, 6.182], [4.111, 9.675, 7.264], [7.601, 5.184, 2.063], [2.335, 1.673, 11.282], [3.799, 2.646, 8.073], [5.377, 9.22, 0.266], [7.402, 10.477, 2.496], [3.931, 3.391, 1.631], [6.962, 1.84, 5.61], [10.999, 1.634, 8.292], [5.826, 7.174, 9.986], [1.924, 6.909, 4.247], [5.132, 3.737, 6.203], [8.857, 9.013, 4.052], [4.992, 0.858, 1.129], [0.845, 6.801, 11.143], [0.378, 3.18, 10.312], [6.159, 6.976, 7.411], [6.039, 9.704, 9.202], [2.209, 0.564, 6.952], [4.49, 1.231, 5.89], [10.051, 4.352, 2.107], [4.411, 0.411, 8.56], [0.898, 11.206, 2.384], [8.327, 6.116, 8.583], [3.166, 7.827, 0.276], [2.741, 1.878, 3.298], [4.975, 2.792, 10.737], [11.106, 2.117, 3.211], [0.674, 4.611, 3.66], [7.579, 5.053, 6.327], [3.246, 4.571, 3.834], [2.653, 9.84, 3.777], [7.632, 4.663, 10.738], [9.375, 10.879, 10.768], [9.57, 3.813, 9.163], [8.493, 7.486, 6.168], [6.827, 0.731, 10.843], [8.834, 4.004, 4.32], [5.198, 2.777, 3.797], [0.375, 0.262, 4.999], [11.173, 6.57, 8.66], [3.539, 9.88, 9.968], [1.203, 8.531, 1.826], [10.161, 5.208, 6.416], [2.793, 4.243, 10.902], [7.84, 8.695, 10.921], [5.222, 4.869, 8.727], [8.984, 2.847, 6.701], [9.819, 5.937, 10.755], [9.146, 6.46, 3.703], [1.025, 3.426, 1.375], [8.089, 0.559, 7.764], [6.83, 2.919, 1.086], [9.835, 11.247, 3.193], [9.54, 9.225, 1.464]], "Si": [[1.788, 7.279, 0.95], [0.021, 5.538, 7.416], [11.393, 3.573, 2.599], [11.028, 3.104, 8.887], [5.165, 6.508, 8.63], [10.931, 6.979, 10.225], [8.883, 10.002, 2.765], [5.492, 2.401, 5.315], [7.666, 6.463, 7.122], [8.895, 5.016, 3.039], [5.221, 3.558, 7.811], [9.328, 9.38, 11.256], [3.651, 1.171, 7.246], [4.559, 10.16, 8.687], [5.991, 1.811, 0.263], [11.259, 0.522, 3.466], [9.322, 7.674, 4.764], [6.346, 8.633, 10.405], [8.931, 4.254, 5.917], [8.826, 5.119, 9.776], [2.003, 5.526, 3.429], [6.918, 4.517, 0.767], [1.598, 3.145, 11.315], [1.89, 9.899, 2.404], [7.681, 1.917, 7.085], [4.236, 4.043, 0.215], [3.717, 3.137, 3.214], [1.018, 7.477, 5.461], [3.729, 9.308, 0.072]], "Zn": [[0.233, 1.037, 6.701], [2.994, 8.141, 7.306], [3.075, 0.981, 1.643], [2.107, 10.59, 5.421], [3.623, 1.589, 9.918], [8.262, 0.294, 9.564], [6.35, 10.828, 1.1]]}}, "run_times": ["melt and quench on the learned potential PET-MAD-S 1.6 (with VASP's single points, to correct its pressure), 6 runs (98 to 101 atoms): 7,512 to 8,126 s each on 4 vCPUs (AMD EPYC).", "r²SCAN+rVV10 relaxation in VASP, 6 runs (98 to 101 atoms): 575 to 4,090 s each on 16 vCPUs (AMD EPYC, Intel Xeon).", "r²SCAN response to a field in VASP, 4 runs (98 to 101 atoms): 1,590 to 2,271 s each on 16 vCPUs (AMD EPYC).", "r²SCAN response to a field in VASP (again, by damped steps, as the Born charges had missed their sum rule), 4 runs (98 to 101 atoms): 1,680 to 2,824 s each on 16 vCPUs (AMD EPYC, Intel Xeon).", "r²SCAN+rVV10 force constants in VASP, 4 runs (98 to 101 atoms): 867 to 1,365 s each on 16 vCPUs (AMD EPYC, Intel Xeon).", "r²SCAN+rVV10 elastic constants in VASP, 6 runs (98 to 101 atoms): 1,898 to 3,241 s each on 16 vCPUs (AMD EPYC, Intel Xeon).", "HSE06 levels in VASP, 4 runs (98 to 101 atoms): 171 to 245 s each on 16 vCPUs (AMD EPYC, Intel Xeon).", "r²SCAN optical spectrum in VASP, 4 runs (98 to 101 atoms): 456 to 879 s each on 16 vCPUs (AMD EPYC, Intel Xeon)."]}